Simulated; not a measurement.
{"property": "capture of carriers at a defect's level", "host": "silicon", "formula": "Si", "space_group": "Fd-3m", "defect": "Te on a site of Si next to a vacancy of Si", "symbol": "Te_Si–v_Si", "level": "(0/-1)", "series": ["Capture at the levels of Te_Si–v_Si in silicon", "Capture at the (0/-1) level of Te_Si in silicon, alone and with a neighbouring defect", "Capture at the (0/-1) level of v_Si in silicon, alone and with a neighbouring defect"], "method": "Every value is calculated by DFT, and not measured, in our plane-wave PAW DFT code. Each is under its method's name: the screened hybrid HSE06; DD-r²SCAN, which is r²SCAN with a share of 1/ε∞ = 0.089 of unscreened exact exchange; the middle-range hybrid HISS; or plain r²SCAN, whose gap is too narrow. The cell has 216 sites, on r²SCAN's lattice, with a shifted 2×2×2 k-mesh and smooth cutoffs centred on 300 eV (HSE06, DD-r²SCAN, HISS and r²SCAN). Each charge's start came from a search of many sites, shapes and spins in r²SCAN and HSE06, on an earlier build. HSE06 relaxed those starts. To find two states that a downhill path joins, one charge's structure is then given the other charge and relaxed. Each method relaxed both states at those spins, and followed each along the line through the minima, with closed shells kept unpolarised. Lower electronic states were searched for at both minima's structures, and not at the other points. The points take a looser SCF tolerance than the default, which moved a test's energy by under 0.2 meV. Where the carrier leaves its orbital on the defect, the difference of the two curves is extended as a straight line. Levels have Kumagai and Oba's correction (Phys. Rev. B 89, 195205), and count from that method's own band edges. Cross-sections follow Alkauskas, Yan and Van de Walle (Phys. Rev. B 90, 075202), on each method's anharmonic curves. All take HSE06's electron–phonon coupling with the bands within 26 meV of the edge, uncorrected for the cell's charge, and a point charge's Sommerfeld factor at HSE06's harmonic mean mass. That analysis is by our own code. There is no spin–orbit coupling, dispersion term, vibrational entropy or narrowing of the gap by vibrations.", "lab_check": {"result": "This kind missed most of the marks that were set before it was compared with measurements. Only its levels passed. The figures are HSE06's, mostly for Si, Ge and GaN, and no gate oxide or silicon nitride was checked.", "levels": "Passed in HSE06 and DD-r²SCAN, and missed in the other two. 55 of 57 were found, and missed by 0.13 eV on average (10% of the gap), and by up to 0.67. DD-r²SCAN's missed by 0.13, HISS's by 0.18 and r²SCAN's by 0.28. Differences within a host missed by 0.14 eV, which is 90% of their mean size, though those over 0.2 eV had the right sign in 93% of pairs. The only three in oxides (Ga₂O₃ and ZnO) were all about 0.4 eV too shallow (34 to 71% of their depth). HSE06's gaps of GaN and AlN are 8% too narrow, and the other hybrids' 5 to 16% too wide. Oxides' gaps may be further off.", "relaxation_energies": "Missed. 20 were too large by 0.17 eV on average (53% of the measured mean), as an offset and not a factor, and the other hybrids' were larger still. In GaN about 0.07 eV of that comes from how the measured ones are defined. Changes within a host were good to 28%, and those over 0.1 eV had the right sign in 96% of pairs. Ten phonon energies were 37% too low, largely as they leave out the ions beyond the cell.", "light": "Missed. All 16 energies were too low, by 0.45 eV on average (17%; DD-r²SCAN's missed by 12% and HISS's by 11%) and by up to 1.3 in ZnO, though changes over 0.2 eV within a host all had the right sign. Ten widths in GaN were within 11% on average, but their order was unreliable.", "cross_sections": "Missed badly. 30 of 44 got a value. The 16 that release under three times their relaxation energy were off by a median factor of 10, and by up to 10⁵. The other 14 were off by a median factor of about 6,000, and by up to 10¹⁰ or more, nearly all too low, as were all 7 at attractive centres.", "barriers": "Missed. The cross-sections' own had a value for only 11, which missed by 0.02 eV on average, or as much as their size. Of the 16 classical barriers on the curves, 8 were under 0.1 eV, and the rest were 0.12 to 2.3 eV. So a high barrier or a small cross-section here doesn't show that the real capture is slow."}, "known_error": "A random sample, of 69 levels of 25 defects, was repeated in HSE06 in a cell about twice as large, at one k-point. In gaps over 2 eV the levels moved by 0.3% of the gap on average, the relaxation energies by 1.5% of their mean and the barriers by 5% of theirs. In narrower gaps those were 1.3%, 7% and 27%, the last mostly in a few cases. Cross-sections typically moved under twofold, but at worst by over 10⁵ (in Ge). By the later, fuller set of those repeats, about one in nine distances between the minima, and one in seven Huang–Rhys factors, moved by 10% or more. Searching 26 crossings in all coordinates changed their barriers by about 20% of their mean, and lowered 5 by over 0.1 eV. In a small cell, VASP's HSE06 repeated 172 sums of the two relaxation energies to 0.3% of their mean in the wider gaps, and to 0.5% in the narrower. In one more it ended in another electronic state, and was 55% higher. A barrier that rests on an extended curve is rough. Searching 61 defects again, with three times the random moves, found a lower state at 7 of their 183 stable charges (4%).", "definitions": "Q is the mass-weighted distance along the straight line from the higher charge's minimum (x = 0) to the lower's (x = 1). A charge's relaxation energy is its energy at the other's structure above its own minimum. Its phonon energy is from the cell's curvature along Q about that minimum, and its Huang–Rhys factor counts the phonons in its relaxation. A barrier on the curves is the least classical energy at which the two states meet, with the carrier at its band's edge. Tunnelling or a crossing off the line can make a real activation energy far lower, and a repulsive centre's field adds to it. Marcus's is (released − λ)²/4λ, for the mean relaxation energy λ, where the two are within twofold. A capture is inverted if it releases more than the final charge's relaxation energy. Light's energies are vertical ones, between the level and that band's edge. They're given where they lie in the gap and both charges keep the carrier on the defect, and don't show that it glows. A width is at half height, for a Gaussian. It takes one vibration along the line for all those in the cell, and so is narrower than they would give wherever soft and stiff ones both take part. A cross-section is for direct capture by many phonons alone, into one final structure, and is the coefficient over √(3kT/m), with the density-of-states mass. It leaves out capture through excited or hydrogen-like states, other vibrations, Auger capture and light, so a real one can be far larger. The carrier is taken to be in its band, though many oxides trap holes by themselves. A host's atom between the sites, with an empty site beside it, has sometimes just swung aside by about 1 Å, with its bonds whole. A small v is a vacancy.", "notes_with_values_in_HSE06_unless_they_name_another_method": ["Some of these results are doubtful; see the notes after them."], "band_gap_eV": {"HSE06": 1.14, "DD-r²SCAN": 1.15, "HISS": 1.42, "r²SCAN": 0.77}, "level_above_valence_band_eV": {"HSE06": 0.94, "DD-r²SCAN": 0.96, "HISS": 1.27, "r²SCAN": 0.71}, "distance_between_the_minima_u½Å": {"HSE06": 2.4, "DD-r²SCAN": 2.51, "HISS": 2.29, "r²SCAN": 2.77}, "longest_move_of_an_atom_Å": {"HSE06": 0.15, "DD-r²SCAN": 0.15, "HISS": 0.15, "r²SCAN": 0.19}, "states": [{"charge": 0, "net_spin_μB": 2, "structure_in_HSE06": "One Te lies on a 4-fold site of Si, with 3 Si at 2.60 Å. A 4-fold site of Si is empty, 2.11 Å from the Te.", "relaxation_energy_eV": {"HSE06": 0.19, "DD-r²SCAN": 0.19, "HISS": 0.21, "r²SCAN": 0.17}, "phonon_energy_meV": {"HSE06": 17, "DD-r²SCAN": 16, "HISS": 18, "r²SCAN": 14}, "Huang_Rhys_factor": {"HSE06": 11.0, "DD-r²SCAN": 12.0, "HISS": 11.0, "r²SCAN": 12.0}}, {"charge": -1, "net_spin_μB": 1, "structure_in_HSE06": "One Te lies 0.36 Å from a 4-fold site of Si, with 6 Si at 2.61 to 3.36 Å. A 4-fold site of Si is empty, 1.99 Å from the Te.", "relaxation_energy_eV": {"HSE06": 0.17, "DD-r²SCAN": 0.17, "HISS": 0.18, "r²SCAN": 0.14}, "phonon_energy_meV": {"HSE06": 16, "DD-r²SCAN": 15, "HISS": 17, "r²SCAN": 13}, "Huang_Rhys_factor": {"HSE06": 11.0, "DD-r²SCAN": 11.0, "HISS": 10.0, "r²SCAN": 10.0}}], "electron_capture": {"reaction": "Te_Si–v_Si(0) + e⁻ → Te_Si–v_Si(-1)", "centre": "neutral", "energy_released_eV": {"HSE06": 0.2, "DD-r²SCAN": 0.18, "HISS": 0.14, "r²SCAN": 0.06}, "barrier_rests_on_an_extended_curve_in": "HSE06 and DD-r²SCAN", "barrier_on_the_curves_eV": {"HSE06": 0.0, "DD-r²SCAN": 0.0, "HISS": 0.0, "r²SCAN": 0.01}, "Marcus's_barrier_eV": {"HSE06": 0.0, "DD-r²SCAN": 0.0, "HISS": 0.0, "r²SCAN": 0.01}, "absorbed_light_that_frees_the_carrier_eV": {"HSE06": 0.39, "DD-r²SCAN": 0.37, "HISS": 0.35, "r²SCAN": 0.23}, "direct_multiphonon_cross_section_at_300_K_cm²": {"HSE06": 2.5e-15, "DD-r²SCAN": 2.7e-15, "HISS": 1.5e-15, "r²SCAN": 9.9e-16}, "its_range_among_the_hybrids_in_decades": 0.3, "in_HSE06": {"coupling_eV_per_u½Å": 0.0065, "coupling_taken_at": "Te_Si–v_Si(-1)", "Sommerfeld_factor_at_300_K": 1.0, "coefficient_at_300_K_cm³_per_s": 5.2e-08, "cross_section_cm²": {"150 K": 4.5e-15, "450 K": 1.7e-15}, "its_activation_energy_near_300_K_eV": -0.02}}, "hole_capture": {"reaction": "Te_Si–v_Si(-1) + h⁺ → Te_Si–v_Si(0)", "centre": "attractive", "energy_released_eV": {"HSE06": 0.94, "DD-r²SCAN": 0.96, "HISS": 1.27, "r²SCAN": 0.71}, "barrier_rests_on_an_extended_curve_in": "HSE06, DD-r²SCAN, HISS and r²SCAN", "barrier_on_the_curves_eV": {"HSE06": 1.12, "DD-r²SCAN": 1.19, "HISS": "1.5 to over 2.5, by where the extension begins", "r²SCAN": "0.5 to 0.8, by where the extension begins"}, "Marcus's_barrier_eV": {"HSE06": 0.78, "DD-r²SCAN": 0.86, "HISS": 1.52, "r²SCAN": 0.51}, "emitted_light_eV": {"HSE06": 0.75, "DD-r²SCAN": 0.77, "HISS": 1.07, "r²SCAN": 0.54}, "its_width_at_0_K_eV": {"HSE06": 0.13, "DD-r²SCAN": 0.13, "HISS": 0.15, "r²SCAN": 0.11}, "absorbed_light_that_frees_the_carrier_eV": {"HSE06": 1.11, "DD-r²SCAN": 1.13}, "doubts_on_the_cross_section": "In HSE06 the capture releases over three times its relaxation energy, where one vibration gives far too little, and other routes usually take over. An attractive centre often captures much faster through its hydrogen-like states.", "direct_multiphonon_cross_section_at_300_K_cm²": {"HSE06": "under 1e-24", "DD-r²SCAN": "under 1e-24"}, "in_HSE06": {"coupling_eV_per_u½Å": 0.029, "coupling_taken_at": "Te_Si–v_Si(-1)", "Sommerfeld_factor_at_300_K": 6.9}}, "agreement_between_methods": {"the_level_lies": {"in the gap's upper half": "HSE06, DD-r²SCAN, HISS and r²SCAN"}, "the_lower_barrier_on_the_curves_is": {"the electron's": "HSE06 and DD-r²SCAN"}, "the_electron's_capture_is": {"inverted": "HSE06 and DD-r²SCAN", "not inverted": "HISS and r²SCAN"}, "the_hole's_capture_is": {"inverted": "HSE06, DD-r²SCAN, HISS and r²SCAN"}, "range_of_λ_among_the_hybrids_as_percent_of_its_mean": 7}, "atoms_in_HSE06": {"orbital_that_takes_the_carrier": "By Löwdin's projections at x = 0.5 and one k-point, which can make like atoms differ, it has 36% on Si3 (mostly p) and 12% on Si1 (mostly p), and 12% on the half of the atoms that is furthest from the defect.", "bonds_and_near_distances_that_change_most_Å_from_0_to_-1": ["Si2–Si1 3.497 → 3.214", "Si3–Te1 3.538 → 3.325", "Si1–Te1 3.535 → 3.358", "Si1–Si8 2.375 → 2.418", "Si7–Si2 2.375 → 2.418", "Si6–Te1 2.598 → 2.620", "Si11–Si3 2.348 → 2.370", "Si9–Si12 2.373 → 2.352", "Si13–Si10 2.373 → 2.352"], "shortest_distances_between_a_vacancy's_neighbours_Å": ["Si–Si 3.50 → 3.21 (3.85 in the perfect crystal)", "Si–Te 3.54 → 3.33 (3.85 in the perfect crystal)", "Si–Te 3.53 → 3.36 (3.85 in the perfect crystal)", "Si–Te 3.53 → 3.36 (3.85 in the perfect crystal)", "Si–Si 3.51 → 3.44 (3.85 in the perfect crystal)", "Si–Si 3.50 → 3.44 (3.85 in the perfect crystal)"], "columns": "atom | place at x = 0, in Å from the defect's middle | move to x = 1, in Å | moments at x = 0 and 1, in μB", "nearest_atoms": ["Te1 | -0.61 -0.61 0.61 | 0.07 0.07 -0.06 | 0.06 0.04", "Si1 | -0.58 1.89 -1.89 | 0.06 -0.14 -0.02 | 0.33 0.21", "Si2 | 1.89 -0.58 -1.89 | -0.14 0.06 -0.02 | 0.33 0.21", "Si3 | 1.89 1.89 0.59 | -0.08 -0.08 0.03 | 0.33 0.02", "Si4 | -2.21 0.67 2.21 | 0.04 0.00 -0.02 | 0.01 0.02", "Si5 | 0.67 -2.21 2.21 | 0.00 0.04 -0.02 | 0.01 0.02", "Si6 | -2.21 -2.21 -0.67 | 0.03 0.03 0.01 | 0.01 0.00", "Si7 | 3.29 -2.04 -0.64 | -0.06 0.06 -0.02 | 0.05 0.06", "Si8 | -2.04 3.29 -0.64 | 0.06 -0.06 -0.02 | 0.05 0.06", "Si9 | 3.29 0.64 2.04 | 0.01 0.05 0.03 | 0.05 0.01", "Si10 | 0.64 3.29 2.04 | 0.05 0.01 0.03 | 0.05 0.01", "Si11 | 3.32 3.32 -0.61 | -0.04 -0.04 0.07 | 0.02 0.00", "Si12 | 4.67 1.96 3.45 | 0.02 0.00 0.03 | 0.03 0.00", "Si13 | 1.96 4.67 3.45 | 0.00 0.02 0.03 | 0.03 0.00"]}, "curves_in_HSE06": {"columns": "x | Q in u½Å | the cell's energy in eV above its own minimum, of Te_Si–v_Si(0) | of Te_Si–v_Si(-1). Brackets mark a point that the curve leaves out, as one charge's electrons are changing their state there or before it, and a dash one that wasn't obtained.", "points": ["-3.67 | -8.82 | 2.594 | –", "-2.68 | -6.43 | 1.395 | –", "-1.75 | -4.20 | 0.598 | –", "-0.85 | -2.03 | 0.141 | (0.381)", "0.00 | 0.00 | 0.000 | 0.175", "0.25 | 0.60 | 0.012 | 0.100", "0.50 | 1.20 | 0.049 | 0.045", "0.75 | 1.80 | 0.109 | 0.012", "1.00 | 2.40 | 0.193 | 0.000", "1.88 | 4.50 | 0.663 | 0.154", "2.71 | 6.50 | (1.354) | 0.631", "3.47 | 8.33 | (2.241) | 1.446", "4.18 | 10.04 | – | 2.672"]}, "host_crystal": {"primitive_cell_Å": ["0.0000 2.7221 -2.7221", "-2.7221 -2.7221 0.0000", "0.0000 2.7221 2.7221"], "supercell_matrix": [[-3, -6, -3], [-3, 0, 3], [-3, 0, -3]], "nearest_image_Å": 16.3, "means_over_directions_in_HSE06": {"optical_permittivity": 11.22, "static_permittivity": 11.2}, "masses_of_one_band_and_valley_in_HSE06": {"electron": {"density_of_states": 0.32, "harmonic_mean": 0.26}, "hole": {"density_of_states": 0.57, "harmonic_mean": 0.22}}}, "notes_on_the_results": {"notes_with_values_in_HSE06_unless_they_name_another_method": ["Te_Si–v_Si(0) has parallel spins that are shared among several atoms, which a hybrid's single determinant may favour too much.", "In the search for starts Te_Si–v_Si(0) had another spin within 0.1 eV, so its spin is undecided.", "In HISS and r²SCAN the range of the hole's barrier includes an extension from a point at which two orbitals seem to mix, which tends to be too high."]}, "run_times": ["HSE06 relaxation and search for lower electronic states in our DFT code, 3 runs (215 atoms): 41 s each on one H200.", "HSE06 in our DFT code: both charges' relaxations, the points of both curves, and the searches for lower electronic states (215 atoms): 325 s on one H200.", "HSE06 relaxation of the perfect supercell, and band edges in the primitive cell, in our DFT code (216 atoms): 23 s on one H200.", "HSE06 electron–phonon couplings with the band edges in our DFT code (215 atoms): 151 s on one H200.", "DD-r²SCAN in our DFT code: both charges' relaxations, the points of both curves, and the searches for lower electronic states (215 atoms): 420 s on one H200.", "DD-r²SCAN relaxation of the perfect supercell, and band edges in the primitive cell, in our DFT code (216 atoms): 19 s on one H200.", "HISS in our DFT code: both charges' relaxations, the points of both curves, and the searches for lower electronic states (215 atoms): 376 s on one H200.", "HISS relaxation of the perfect supercell, and band edges in the primitive cell, in our DFT code (216 atoms): 29 s on one H100.", "r²SCAN in our DFT code: both charges' relaxations, the points of both curves, and the searches for lower electronic states (215 atoms): 2,803 s on 32 vCPUs (AMD EPYC).", "r²SCAN relaxation of the perfect supercell, and band edges in the primitive cell, in our DFT code (216 atoms): 36 s on 32 vCPUs (AMD EPYC)."]}